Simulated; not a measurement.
{"film": "amorphous In–Ga oxide (In:Ga = 3:1)", "defect": "an oxygen vacancy", "method": "Plane-wave PAW DFT in VASP 6.6.1, with the potentials In_d, Ga_d_GW, Zn, O and H, at 450 eV, in a periodic amorphous cell of about 72 metal atoms, made self-consistent at the one k-point (¼, ¼, ¼). Each run begins with a rough one in PBEsol, which in a charged cell gives a BRMIX warning, as it starts from neutral atoms. Every run is a single point at a structure that r²SCAN relaxed in our DFT code, in a cell that a learned potential had quenched. A defect's structure is a minimum from a search about one site. It needn't be the lowest there, nor its charge the stable one. The cell has one defect for about 100 O, and a uniform background cancels any charge. Its O are matched to the perfect film's by the least movement, which also names any vacant site, and a distance from the defect is from the nearest of that site and its H. The O K edge is the absorption of X-rays by one O's 1s electron, in the dipole approximation, as the mean of three polarisations. The cell is made self-consistent, without spin, with a whole 1s electron or half of one taken from that O and from the cell, in the meta-GGA r²SCAN or LAK. With that density held, the empty levels are found at four special k-points. A line's energy is its level, plus the cost in total energy of the whole hole in the same functional, plus one constant for each method, which puts crystalline ZnO's highest peak at 537.6 eV, the median of seven published spectra, which span 1.1 eV. Lines are Gaussians, 1 eV wide at half height, and there are no vibrations or excitations of a second electron. Everything is for 528 to 548 eV. The edge is where the cross-section first reaches 0.25 Mb, the mean energy is weighted by it, and a peak is a maximum that stands out by 3% of the highest. An initial-state shift is the depth of r²SCAN's 1s level with no hole, less the mean in the perfect cell. For that, the levels of the half of the atoms that lie furthest from the defect are aligned with the perfect cell's. The O is the hydroxyl's, or at a vacancy the one within 4 Å whose level the vacancy changes most, up or down. It's compared with the O at the same site of the perfect film. A film's spectrum would be the mean over all its O. The initial-state shifts aren't corrected for the charged defect's periodic images or background. In, Ga and Zn count as bonded to O within 2.65, 2.35 and 2.5 Å, and to H within 2.45, 2.2 and 2.25, and H to O within 1.3.", "film's_making": "The film is modelled by 8 cubic, periodic and stoichiometric cells of 180 atoms, with no surface and no hydrogen of their own. A learned potential cooled each from a melt, at 10 K/ps from 1,900 to 700 K, at no pressure. r²SCAN relaxed the cells to zero pressure, though a cube keeps a shear stress of about 1 GPa, and aged them: it put a vacancy (neutral, and +2) or a proton at each O, or a hydride beside each metal atom, relaxed, undid that and relaxed again, and kept any form that was over 0.04 eV lower with no O–O or metal–metal bond. A wider search can still find lower ones. A sputtered or ALD film isn't made so, and its structure may differ.", "known_errors": "At three sites in r²SCAN with a whole hole, a 3×3×3 mesh in place of the four k-points changed the cross-section by 1% on average, and moved the edge and peaks by at most 0.1 eV, though a faint peak can come or go. No larger cell was tried, and no second code has repeated a spectrum.", "lab_check": "Six measured peaks of crystalline β-Ga₂O₃, In₂O₃ and Mg(OH)₂ were compared with our nearest ones. On the scale that we had fixed beforehand, from the highest peaks of ZnO and MgO, r²SCAN's with a whole hole were 1.0 eV off on average, or 30% of the peaks' spacing, which misses our bar of 15%. That matched different peaks of MgO, so after seeing the spectra we set the scale here on ZnO alone. On it the miss is 0.5 eV (15%) with a whole hole in either functional, which is no fresh test. Half a hole does as well on the oxides, but gives no separate first peak in the hydroxide. The heights weren't checked, and we found no measured spectrum of a film like these or of a defect.", "series": "O K edges: oxygen vacancies in amorphous In–Ga oxide (In:Ga = 3:1)", "cell": {"name": "cell 5, site 76", "atoms_with_no_defect": "In54 Ga18 O108", "side_Å": 13.21, "film's_density_g/cm³": 6.51}, "charge": "+2", "metals_about_the_vacant_site_in_the_perfect_film": "In3Ga", "atoms_within_4_Å_of_the_defect_or_described_below,_by_their_numbers_in_this_cell,_xyz_in_Å": "the vacant site: 0.00 0.00 0.00; O 170: -1.21 -1.15 -0.79; In 13: 0.58 -0.26 -2.00; O 118: 1.73 -1.46 -0.65; Ga 68: -2.15 -0.69 0.76; In 16: 1.09 2.07 0.73; O 103: 1.59 1.54 -1.27; In 9: 0.35 -2.68 0.31; O 123: -1.69 0.09 2.36; O 154: 2.56 0.58 1.26; O 79: -2.75 1.02 -0.11; O 106: -0.72 1.38 -2.71; O 176: -1.38 -2.52 1.47; O 109: 0.57 1.69 2.74; O 87: 1.10 -2.02 2.41; Ga 63: 3.22 -0.85 0.26; O 81: -0.47 3.39 0.31; In 8: -1.70 2.78 -1.30; In 21: 1.65 -0.12 3.10; Ga 56: -1.81 -2.40 -2.10; O 102: -0.67 -1.45 -3.31; Ga 59: -1.20 1.64 3.18", "O": "atom 170", "is": "the most changed O within 4 Å", "neighbours_(and_how_many_O_each_metal_has)": "Ga at 1.87 Å (5 O), Ga at 1.92 Å (4 O), In at 2.33 Å (6 O), In at 2.45 Å (6 O)", "from_the_defect_Å": 1.84, "in_the_perfect_film": "Ga at 1.81 Å (4 O), Ga at 1.87 Å (5 O), In at 2.20 Å (6 O)", "moved_from_there_Å": 1.38, "initial-state_shift_in_r²SCAN_eV": 0.48, "of_which_the_change_from_the_perfect_film_eV": 0.76, "absorption_in_the_perfect_film": {"cross-section_in_Mb_at_every_0.5_eV_from_528_eV": {"r²SCAN, whole hole": "0.00 0.00 0.00 0.00 0.00 0.01 0.04 0.10 0.22 0.36 0.48 0.68 1.05 1.15 0.89 0.66 0.60 0.64 0.71 0.76 0.72 0.64 0.61 0.62 0.61 0.63 0.74 0.75 0.59 0.45 0.41 0.41 0.40 0.36 0.33 0.32 0.32 0.33 0.38 0.42 0.43", "r²SCAN, half a hole": "0.00 0.00 0.00 0.00 0.01 0.03 0.07 0.14 0.23 0.30 0.36 0.55 0.89 1.10 1.00 0.80 0.74 0.74 0.81 0.85 0.80 0.74 0.76 0.74 0.70 0.80 0.97 0.93 0.73 0.59 0.53 0.52 0.50 0.44 0.40 0.38 0.37 0.39 0.44 0.49 0.49", "LAK, whole hole": "0.00 0.00 0.00 0.00 0.00 0.01 0.04 0.10 0.22 0.35 0.46 0.66 1.03 1.11 0.87 0.64 0.57 0.63 0.70 0.74 0.69 0.61 0.59 0.59 0.58 0.59 0.67 0.73 0.60 0.46 0.41 0.41 0.40 0.36 0.33 0.31 0.31 0.32 0.37 0.41 0.42"}, "peaks_in_eV_(and_Mb)": {"r²SCAN, whole hole": "534.3 (1.18), 537.5 (0.76), 541.3 (0.77)", "r²SCAN, half a hole": "534.5 (1.10), 537.4 (0.85), 541.1 (0.98)", "LAK, whole hole": "534.3 (1.14), 537.5 (0.74), 541.4 (0.73)"}, "edge_eV": {"r²SCAN, whole hole": 532.12, "r²SCAN, half a hole": 532.17, "LAK, whole hole": 532.1}, "mean_energy_eV": {"r²SCAN, whole hole": 538.92, "r²SCAN, half a hole": 539.26, "LAK, whole hole": 538.93}}, "absorption_with_the_defect": {"cross-section_in_Mb_at_every_0.5_eV_from_528_eV": {"r²SCAN, whole hole": "0.00 0.00 0.00 0.00 0.00 0.00 0.02 0.07 0.23 0.54 0.89 1.15 1.21 1.13 0.96 0.70 0.43 0.32 0.35 0.40 0.46 0.55 0.62 0.59 0.51 0.50 0.58 0.70 0.81 0.83 0.71 0.55 0.44 0.37 0.33 0.31 0.33 0.33 0.31 0.29 0.31", "r²SCAN, half a hole": "0.00 0.00 0.00 0.00 0.00 0.01 0.04 0.12 0.26 0.43 0.68 1.06 1.35 1.31 1.21 0.94 0.59 0.46 0.43 0.45 0.54 0.65 0.69 0.62 0.56 0.59 0.66 0.75 0.88 0.99 0.94 0.74 0.58 0.47 0.41 0.40 0.40 0.37 0.34 0.35 0.37", "LAK, whole hole": "0.00 0.00 0.00 0.00 0.00 0.00 0.02 0.09 0.28 0.61 0.91 1.09 1.12 1.06 0.91 0.69 0.44 0.31 0.32 0.37 0.44 0.53 0.59 0.58 0.49 0.47 0.54 0.64 0.75 0.81 0.74 0.58 0.44 0.37 0.32 0.31 0.32 0.33 0.31 0.29 0.31"}, "peaks_in_eV_(and_Mb)": {"r²SCAN, whole hole": "533.9 (1.21), 539.1 (0.63), 542.3 (0.84)", "r²SCAN, half a hole": "534.1 (1.36), 538.9 (0.69), 542.6 (1.00)", "LAK, whole hole": "533.8 (1.13), 539.2 (0.60), 542.5 (0.81)"}, "edge_eV": {"r²SCAN, whole hole": 532.04, "r²SCAN, half a hole": 531.98, "LAK, whole hole": 531.94}, "mean_energy_eV": {"r²SCAN, whole hole": 538.76, "r²SCAN, half a hole": 538.99, "LAK, whole hole": 538.75}}, "change_from_the_perfect_film_eV": {"edge": {"r²SCAN, whole hole": -0.08, "r²SCAN, half a hole": -0.19, "LAK, whole hole": -0.15}, "mean energy": {"r²SCAN, whole hole": -0.16, "r²SCAN, half a hole": -0.27, "LAK, whole hole": -0.19}}, "run_times": ["r²SCAN ground state, with core levels and field gradients, in VASP, 2 runs (179 to 180 atoms): 562 to 689 s each on 16 vCPUs (AMD EPYC).", "r²SCAN single point with a core hole, and its absorption at that density, in VASP, 2 runs (179 to 180 atoms): 2,305 to 3,809 s each on 16 vCPUs (AMD EPYC, Intel Xeon).", "r²SCAN single point with half a core hole, and its absorption at that density, in VASP, 2 runs (179 to 180 atoms): 2,047 to 3,143 s each on 16 vCPUs (AMD EPYC, Intel Xeon).", "LAK single point with a core hole, and its absorption at that density, in VASP, 2 runs (179 to 180 atoms): 2,686 to 3,324 s each on 16 vCPUs (Intel Xeon).", "LAK ground state, with core levels and field gradients, in VASP, 2 runs (179 to 180 atoms): 807 to 850 s each on 16 vCPUs (Intel Xeon)."]}